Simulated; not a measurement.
{"formula": "GaOCl", "space_group": "Pmmn", "property": "band gap", "method": {"name": "HSE06, without phonons or spin–orbit coupling, but for the values that name the coupling", "program": "dft", "known_error": "In our tests on crystals other than halides to which it gave 4 to 6 eV, HSE06 missed 14 measured band gaps by 0.4 eV on average, nearly always too narrow, and 28 edges of absorption by as much, either way."}, "notes": ["Coordinates of k are in the reciprocal axes of the conventional cell."], "values": {"band_gap_eV": 5.35, "gap_type": "indirect", "valence_top_at": "zone-boundary point k = (0, 0, 0.5)", "conduction_bottom_at": "Γ", "least_direct_gap_eV": 5.55, "least_direct_gap_at": "Γ", "band_gap_with_spin_orbit_eV": 5.35}, "structure": {"origin_choice": 2, "cell": {"a": 3.245, "b": 3.725, "c": 7.871}, "sites": [["Ga", "2a", 0.25, 0.25, 0.1141], ["O", "2b", 0.25, 0.75, 0.0497], ["Cl", "2b", 0.25, 0.75, 0.6722]], "relaxed_in": "r²SCAN+rVV10", "starting_structure": "a calculated one from the Alexandria database"}, "ground_state": {"method": "r²SCAN+rVV10", "program": "dft", "energy_above_hull_meV_per_atom": 4, "band_gap_eV": 4.51, "magnetic_order": "none"}, "notes_on_the_results": {"notes": ["Spin–orbit coupling doesn't change the gap in r²SCAN on this structure, and so is taken not to change HSE06's."]}, "run_times": {"this_property": ["HSE06 single point with band energies (6 atoms, 64 k-points, bands at 2 k-points): 6 s on 16 vCPUs (AMD EPYC).", "r²SCAN single point, 2 runs (6 atoms): 7 s (100 k-points) and 15 s (400 k-points) on 4 vCPUs (Intel Xeon).", "r²SCAN single point with band energies, 3 runs (6 atoms, 100 k-points): from 9 s (bands at 20 k-points) to 15 s (bands at 140 k-points) on 4 vCPUs (Intel Xeon), summing to 34 s.", "r²SCAN+SOC single point with band energies (6 atoms, 100 k-points, with a search for the band edges over many further k-points): 4 s on 16 vCPUs (AMD EPYC).", "Together these used 6.4 vCPU-minutes.", "Of these, the runs added for a study of the band edges with spin–orbit coupling (methods run: r²SCAN, r²SCAN+SOC) used 4.8 vCPU-minutes.", "A calculation may also rest on runs that weren't added for it."]}}